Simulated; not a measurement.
{"formula": "ZnPt2Se3", "space_group": "P-3m1", "property": "plasma frequency and Fermi velocity", "method": {"name": "r²SCAN", "program": "The DFT code and BoltzTraP2 26.3.1", "known_error": "In our tests on 28 metals, its plasma frequencies missed the measured ones by 13% in the median and were mostly too high, most of all in the magnets Fe and FeSn, at 1.7 and 2.6 times the measured."}, "notes": ["BoltzTraP2 interpolated the bands from 15343 irreducible k-points. The sums over the Fermi surface are at 300 K, without spin–orbit coupling. The plasma frequency is Drude's, unscreened. All electrons are taken to have one mean free path λ, which isn't calculated. Correlations that make electrons heavier are left out."], "structure": {"cell": {"a": 7.399, "c": 5.007}, "sites": [["Zn", "2d", "1/3", "2/3", 0.3243], ["Pt", "1a", 0, 0, 0], ["Pt", "3e", 0.5, 0, 0], ["Se", "6i", 0.1741, 0.8259, 0.7427]], "relaxed_in": "r²SCAN", "starting_structure": "a calculated one from the Alexandria database"}, "values": {"plasma_frequency_eV": 1.7, "rms_fermi_velocity_1e5_m_per_s": 4.78, "resistivity_times_mean_free_path_1e-16_ohm_m2": 90.6, "lowest_plasma_frequency_eV": 1.27, "highest_plasma_frequency_eV": 1.88, "resistivity_times_mean_free_path_along_best_axis_1e-16_ohm_m2": 76.3, "resistivity_times_mean_free_path_along_worst_axis_1e-16_ohm_m2": 145}, "ground_state": {"method": "r²SCAN", "program": "dft", "energy_above_hull_meV_per_atom": 102, "magnetic_order": "none"}, "notes_on_the_results": {"notes": ["The plasma frequency is 1.88 eV in the ab plane and 1.27 along c, with a root mean square of 1.70. On their own k-mesh, these sums have 0.096 states per eV and atom at the Fermi level.", "The resistivity times λ is 76.3 × 10⁻¹⁶ Ω m² in the ab plane and 145 along c, with a harmonic mean of 90.6."]}, "run_times": {"this_property": ["r²SCAN single point with band energies, 28 runs (12 atoms, 243 k-points): from 11 s (bands at 53 k-points) to 68 s (bands at 1,279 k-points) on 16 vCPUs, summing to 15 min.", "BoltzTraP2, band interpolation and Boltzmann transport, 5 runs (12 atoms, 3 bands): from 4 s (108 irreducible k-points) to 30 s (2,119 irreducible k-points) on 4 vCPUs (AMD EPYC), summing to 49 s.", "BoltzTraP2, band interpolation and Boltzmann transport, 2 runs (12 atoms, 3 bands): 84 s (4,954 irreducible k-points) and 17 min (15,343 irreducible k-points) on 32 vCPUs (Intel Xeon).", "Together these used 14 vCPU-hours."]}}